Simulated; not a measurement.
{"title": "The residual resistivity of Rh (fcc) with W on sites of Rh, 12.0 for each 100 of all its sites", "composition, at.%": {"Rh": 88.0, "W": 12.0}, "the perfect crystal": "Rh (fcc), Fm-3m (225)", "series": ["The residual resistivity of Rh (fcc) with W on sites of Rh", "The residual resistivity of Rh (fcc) with defects, about 12 for each 100 of all the crystal's sites", "The residual resistivity of metals with W on sites of the host, about 12 for each 100 of all the crystal's sites"], "method": "The Kubo–Greenwood formula, summed by our own script on the levels and velocities of plane-wave PAW DFT in VASP 6.6.1, in r²SCAN, PBEsol and LDA, all on structures that PBEsol relaxed at 400 eV on 2×2×2 k-points. Each method has one self-consistent run on each cell, on 8 other inequivalent k-points, at 400 eV, with a Gaussian smearing of 0.1 eV and the PBE PAW datasets Rh and W. The runs have no spin, and no moments were tried. A periodic cell conducts perfectly by itself, so each one's conductivity, as a mean over directions, was summed with an added scattering rate η of 0.1 to 0.5 eV (a Lorentzian's half width), and fitted to 1/(ρ + aη) + cη. The result is the cells' mean ρ, and the extrapolation is our own. The atoms are at rest, so it leaves out phonons, as well as grain boundaries, surfaces, spin–orbit coupling and localisation beyond the cell.", "structures found by": "Three supercells of different shapes each had 208 Rh sites. In each, 25 random Rh atoms were replaced by W. Each cell was shaken and relaxed on the learned potential PET-MAD, and PBEsol then relaxed its atoms and its cell. The disorder is frozen in, and wasn't annealed. We didn't calculate whether the crystal would hold so much, or would hold it in this form, so a real film may instead have other defects, clusters or a second phase.", "our tests": "We compared about 680 of our results with about 3 defects for each 100 sites, in PBEsol, with the dilute limit by another method and program, which they needn't match exactly. In hosts with ample carriers, about 530 defects with no spin gave a median of 0.99 times that limit, with four fifths between 0.78 and 1.22 times, and all between 0.3 and 2.5. Another 70 weak scatterers, whose limit is under 5 µΩ·cm, gave 0.8 to 2.3 times, and 34 that were run with spin 0.2 to 1.9. In semimetals and other hosts with few carriers, 46 gave 0.1 to 3.3 times. That leaves out the cases that we call unresolved and ten whose guests lay in another place, and no larger amount was compared. The functionals share these errors, so their spread is no bound on them.", "lab check": "This method narrowly passed its lab check on crystals. r²SCAN (or PBEsol, for three with moments) was off by a factor of 1.32 on average, where our limit for passing is 1.35, against the measured residual resistivities of 21 crystals with 2 to 26% of vacancies or solutes. It gave 0.6 to 1.3 times the measured value, but 3.5 times for one nitride whose perfect crystal is unstable. It put in the right order all ten pairs that differ only in amount, and whose measured values differ by over 20%. None had interstitials or exchanged atoms, and none was of NiAl, TiN, Ru, Mo, Rh or Ir.", "results": {"r²SCAN": {"the residual resistivity, in µΩ·cm": 29.7, "the same from each cell alone, µΩ·cm": [29.4, 30.0, 29.7], "the same from η of 0.2 to 0.6 eV, µΩ·cm": 30.3, "the same for the perfect crystal, which should give zero, µΩ·cm": 0.3, "states at the Fermi level, per eV and atom": 1.0, "the perfect crystal's states there": 1.1}, "PBEsol": {"the residual resistivity, in µΩ·cm": 29.0, "the same from each cell alone, µΩ·cm": [28.8, 29.2, 29.0], "the same from η of 0.2 to 0.6 eV, µΩ·cm": 29.7, "the same for the perfect crystal, which should give zero, µΩ·cm": 0.3, "states at the Fermi level, per eV and atom": 1.1, "the perfect crystal's states there": 1.2}, "LDA": {"the residual resistivity, in µΩ·cm": 28.6, "the same from each cell alone, µΩ·cm": [28.4, 28.9, 28.7], "the same from η of 0.2 to 0.6 eV, µΩ·cm": 29.3, "the same for the perfect crystal, which should give zero, µΩ·cm": 0.3, "states at the Fermi level, per eV and atom": 1.1, "the perfect crystal's states there": 1.2}}, "the methods' range, as % of their mean": 4, "the resistivity over the number of defects for each 100 of all the sites, µΩ·cm": {"r²SCAN": 2.5, "PBEsol": 2.4, "LDA": 2.4}, "each element's rough share of the states at the Fermi level within the atoms' spheres, in r²SCAN, %": {"Rh": 93, "W": 7}, "the relaxed cells, in PBEsol": {"density, g/cm³": 13.7, "the perfect crystal's density, g/cm³": 12.7, "swelling over the perfect crystal with as many sites, % by volume (unsure by 0.5 points or more)": 1.7, "the largest principal strain of any cell against the perfect crystal, at equal volumes, % (unsure by up to 2 points)": 0.1, "rms move of the atoms from their sites, Å": 0.04, "shortest and typical distance from an atom of the first element to the nearest of the second, Å": {"W–W": [2.66, 2.85], "W–Rh": [2.56, 2.61], "Rh–Rh": [2.61, 2.65]}}, "the first cell": {"vectors, Å": [[3.798, -9.497, 9.492], [3.797, -7.597, -11.39], [13.283, 5.695, 0.0]], "atoms, Å": [["Rh", 17.03, -3.81, -9.48], ["Rh", 17.11, -5.69, -7.58], ["Rh", 17.07, -7.56, -5.68], ["Rh", 15.18, -11.42, -3.81], ["Rh", 17.08, -9.5, -3.79], ["Rh", 18.97, -7.6, -3.8], ["Rh", 17.04, -11.41, -1.9], ["Rh", 11.4, -5.67, -9.49], ["Rh", 13.23, -3.78, -9.5], ["Rh", 15.15, -1.94, -9.56], ["Rh", 9.48, -9.5, -7.57], ["Rh", 11.38, -7.63, -7.6], ["Rh", 13.28, -5.67, -7.59], ["Rh", 15.2, -3.81, -7.56], ["Rh", 9.49, -11.4, -5.69], ["Rh", 11.38, -9.48, -5.71], ["Rh", 13.27, -7.59, -5.69], ["Rh", 15.17, -5.72, -5.71], ["Rh", 17.11, -3.81, -5.72], ["Rh", 9.49, -13.29, -3.79], ["Rh", 11.38, -11.37, -3.82], ["Rh", 13.29, -9.5, -3.8], ["Rh", 15.18, -7.57, -3.81], ["Rh", 17.08, -5.71, -3.8], ["Rh", 9.5, -15.15, -1.85], ["Rh", 11.36, -13.32, -1.84], ["Rh", 13.31, -11.39, -1.86], ["Rh", 15.18, -9.47, -1.88], ["Rh", 17.07, -7.59, -1.89], ["Rh", 17.1, -9.49, -0.02], ["Rh", 19.0, -7.59, -0.02], ["Rh", 5.7, -7.6, -9.49], ["Rh", 9.56, -3.78, -9.51], ["Rh", 7.56, -7.62, -7.58], ["Rh", 9.5, -5.69, -7.62], ["Rh", 13.25, -1.92, -7.62], ["Rh", 15.18, 0.05, -7.6], ["Rh", 7.52, -9.52, -5.69], ["Rh", 9.51, -7.6, -5.71], ["Rh", 11.39, -5.7, -5.7], ["Rh", 13.32, -3.81, -5.73], ["Rh", 15.18, -1.87, -5.71], ["Rh", 7.59, -11.39, -3.79], ["Rh", 9.5, -9.49, -3.79], ["Rh", 11.39, -7.61, -3.77], ["Rh", 13.29, -5.7, -3.78], ["Rh", 15.18, -3.82, -3.76], ["Rh", 7.58, -13.29, -1.89], ["Rh", 9.53, -11.38, -1.89], ["Rh", 11.37, -9.49, -1.89], ["Rh", 13.31, -7.61, -1.9], ["Rh", 17.06, -3.81, -1.89], ["Rh", 7.58, -15.19, 0.01], ["Rh", 11.39, -11.4, 0.01], ["Rh", 13.3, -9.49, 0.01], ["Rh", 15.16, -7.57, -0.02], ["Rh", 17.07, -5.71, 0.0], ["Rh", 13.31, -11.42, 1.89], ["Rh", 15.18, -9.51, 1.93], ["Rh", 17.1, -7.59, 1.9], ["Rh", 3.81, -7.61, -7.58], ["Rh", 5.71, -5.69, -7.62], ["Rh", 7.58, -3.82, -7.62], ["Rh", 7.58, -5.71, -5.71], ["Rh", 9.52, -3.8, -5.72], ["Rh", 11.39, -1.92, -5.7], ["Rh", 13.31, 0.01, -5.72], ["Rh", 5.68, -9.49, -3.81], ["Rh", 7.61, -7.6, -3.82], ["Rh", 9.49, -5.7, -3.81], ["Rh", 11.38, -3.79, -3.79], ["Rh", 13.29, -1.91, -3.83], ["Rh", 15.17, 0.0, -3.82], ["Rh", 5.71, -11.37, -1.88], ["Rh", 9.5, -7.64, -1.89], ["Rh", 11.39, -5.68, -1.9], ["Rh", 13.3, -3.82, -1.9], ["Rh", 15.17, -1.94, -1.86], ["Rh", 7.6, -11.4, -0.01], ["Rh", 9.46, -9.49, -0.01], ["Rh", 11.37, -7.58, 0.02], ["Rh", 13.29, -5.71, -0.02], ["Rh", 15.18, -3.8, 0.02], ["Rh", 7.59, -13.31, 1.92], ["Rh", 9.5, -11.41, 1.87], ["Rh", 11.41, -9.5, 1.92], ["Rh", 13.3, -7.61, 1.9], ["Rh", 15.2, -5.71, 1.89], ["Rh", 17.08, -3.79, 1.88], ["Rh", 15.17, -7.6, 3.81], ["Rh", 17.09, -5.71, 3.81], ["Rh", 3.8, -5.71, -5.69], ["Rh", 5.69, -3.82, -5.7], ["Rh", 7.59, -1.89, -5.68], ["Rh", 3.8, -7.58, -3.8], ["Rh", 7.57, -3.79, -3.75], ["Rh", 9.51, -1.89, -3.77], ["Rh", 11.39, -0.01, -3.81], ["Rh", 13.32, 1.87, -3.81], ["Rh", 5.69, -7.59, -1.9], ["Rh", 7.58, -5.68, -1.9], ["Rh", 11.33, -1.88, -1.9], ["Rh", 13.32, 0.01, -1.89], ["Rh", 5.68, -9.48, -0.01], ["Rh", 7.59, -7.6, -0.01], ["Rh", 9.5, -5.69, 0.01], ["Rh", 11.36, -3.79, -0.01], ["Rh", 13.28, -1.91, 0.0], ["Rh", 15.18, -0.06, 0.0], ["Rh", 5.71, -11.38, 1.93], ["Rh", 7.61, -9.49, 1.89], ["Rh", 9.49, -7.61, 1.91], ["Rh", 11.37, -5.69, 1.92], ["Rh", 13.28, -3.81, 1.9], ["Rh", 15.19, -1.9, 1.9], ["Rh", 7.57, -11.41, 3.78], ["Rh", 9.49, -9.45, 3.79], ["Rh", 11.39, -7.56, 3.8], ["Rh", 13.28, -5.66, 3.81], ["Rh", 15.17, -3.77, 3.81], ["Rh", 13.28, -7.63, 5.67], ["Rh", 15.21, -5.68, 5.67], ["Rh", 3.83, -3.8, -3.82], ["Rh", 5.69, -1.9, -3.79], ["Rh", 7.61, -0.02, -3.83], ["Rh", 3.79, -5.69, -1.92], ["Rh", 11.38, 1.9, -1.89], ["Rh", 13.3, 3.81, -1.88], ["Rh", 5.68, -5.7, 0.0], ["Rh", 7.66, -3.76, -0.06], ["Rh", 11.38, -0.03, -0.01], ["Rh", 13.28, 1.93, 0.02], ["Rh", 5.66, -7.61, 1.88], ["Rh", 7.58, -5.7, 1.91], ["Rh", 9.49, -3.79, 1.9], ["Rh", 11.42, -1.89, 1.89], ["Rh", 13.3, 0.01, 1.9], ["Rh", 5.68, -9.5, 3.8], ["Rh", 7.6, -7.6, 3.81], ["Rh", 9.49, -5.71, 3.85], ["Rh", 11.4, -3.82, 3.83], ["Rh", 13.29, -1.91, 3.85], ["Rh", 15.18, 0.0, 3.81], ["Rh", 5.68, -11.39, 5.69], ["Rh", 7.59, -9.5, 5.7], ["Rh", 15.19, -1.92, 5.7], ["Rh", 11.4, -7.6, 7.57], ["Rh", 13.29, -5.7, 7.61], ["Rh", 15.2, -3.81, 7.59], ["Rh", 1.89, -3.81, -1.89], ["Rh", 3.79, -1.95, -1.91], ["Rh", 5.67, 0.0, -1.89], ["Rh", 3.8, -3.8, 0.0], ["Rh", 5.72, -1.94, -0.02], ["Rh", 7.62, -0.09, -0.02], ["Rh", 9.49, 1.91, 0.02], ["Rh", 3.8, -5.69, 1.88], ["Rh", 5.69, -3.8, 1.91], ["Rh", 7.61, -1.92, 1.89], ["Rh", 9.49, -0.01, 1.9], ["Rh", 11.37, 1.9, 1.89], ["Rh", 3.8, -7.6, 3.81], ["Rh", 5.7, -5.71, 3.78], ["Rh", 7.58, -3.81, 3.79], ["Rh", 9.49, -1.91, 3.8], ["Rh", 11.4, -0.05, 3.81], ["Rh", 5.7, -7.64, 5.69], ["Rh", 7.6, -5.69, 5.69], ["Rh", 9.49, -3.81, 5.7], ["Rh", 11.37, -1.94, 5.67], ["Rh", 5.67, -9.48, 7.6], ["Rh", 7.57, -7.58, 7.59], ["Rh", 9.5, -5.69, 7.57], ["Rh", 1.92, -1.91, -0.01], ["Rh", 3.79, 0.0, 0.02], ["Rh", 5.68, 1.92, -0.01], ["Rh", 1.87, -3.79, 1.93], ["Rh", 3.79, -1.92, 1.93], ["Rh", 5.69, 0.01, 1.9], ["Rh", 3.76, -3.77, 3.84], ["Rh", 3.82, -5.68, 5.69], ["Rh", 3.79, -7.59, 7.59], ["Rh", 20.85, -11.39, -1.88], ["W", 15.17, -13.37, -1.95], ["W", 19.0, -9.52, -1.87], ["W", 15.19, -11.26, -0.01], ["W", 7.64, -5.78, -9.5], ["W", 5.71, -9.49, -7.69], ["W", 11.38, -3.87, -7.53], ["W", 5.71, -11.46, -5.65], ["W", 15.14, -5.68, -1.89], ["W", 9.47, -13.21, -0.01], ["W", 5.69, -7.62, -5.66], ["W", 7.6, -9.48, -1.9], ["W", 13.29, -9.49, 3.76], ["W", 5.7, -5.7, -3.82], ["W", 9.53, -3.9, -1.95], ["W", 17.09, -3.8, 5.7], ["W", 18.92, -7.58, 3.77], ["W", 5.66, -3.81, -1.85], ["W", 7.54, -1.83, -1.93], ["W", 9.55, 0.06, -1.96], ["W", 3.8, -7.58, 0.02], ["W", 9.54, -1.91, 0.14], ["W", 9.41, -7.64, 5.69], ["W", 11.36, -5.71, 5.7], ["W", 13.34, -3.76, 5.7], ["W", 11.41, 3.78, -0.01]]}, "run_times": ["relaxations with the learned potential PET-MAD, and not DFT, 4 runs (208 atoms): 27 to 45 s each on 4 vCPUs (AMD EPYC).", "PBEsol relaxation, in VASP, 4 runs (208 atoms): 1,520 to 2,815 s each on 32 vCPUs (AMD EPYC, Intel Xeon).", "r²SCAN single point with optical matrix elements, in VASP, 6 runs (208 atoms): 2,583 to 7,739 s each on 32 vCPUs (AMD EPYC).", "PBEsol single point with optical matrix elements, in VASP, 6 runs (208 atoms): 1,540 to 3,619 s each on 32 vCPUs (AMD EPYC, Intel Xeon).", "LDA single point with optical matrix elements, in VASP, 6 runs (208 atoms): 1,987 to 5,102 s each on 32 vCPUs (AMD EPYC, Intel Xeon)."]}